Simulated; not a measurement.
{"formula": "Rh2Ge3Se3", "space_group": "R-3", "property": "surface energy and band edges", "of": {"face": "(1 1 -2 0)", "terminations": ["Ge2Se2, with Rh4Ge2Se2 at 0.95 Å beneath it as cut", "Se, with Ge at 0.16 Å beneath it as cut"]}, "method": {"name": "r²SCAN on a slab, with HSE06 for the band edges that are marked so", "program": "dft", "known_error": "In our tests on ten faces, ionisation energies were on average 0.4 eV off in HSE06 and 0.8 in r²SCAN, and up to 1.1 and 1.7 too low (MgO), and seven faces' affinities 0.3 and 0.4 eV off on average, and up to 0.9 and 1.2; the surface energy is untested."}, "notes": ["The band edges given are the crystal's own.", "Broken Ge–Se bonds may be left dangling, and a face that rebonds can have a far lower energy and other band edges.", "The surface stress is rough: in our test on one face of a metal, it went from 0.8 to 1.9 N/m with the mesh and the thickness.", "The slab's two sides differ, so its energy and stress are their means, and any pair of numbers is in the order of the terminations.", "The slab is bare and stoichiometric. A learned potential (PET-OMat) chose its cut and starting positions, from which r²SCAN relaxed it, with its middle held. A reconstruction may have been missed."], "caution": "Some of these results are doubtful; see the notes after them.", "values": {"mean_surface_energy_J_per_m2": 1.15, "ionisation_energy_eV": [4.81, 4.77], "electron_affinity_eV": [4.17, 4.12], "ionisation_energy_hse06_eV": [4.86, 4.93], "electron_affinity_hse06_eV": [3.88, 3.96], "work_function_eV": [4.87, 4.83], "mean_tensile_surface_stress_averaged_over_directions_N_per_m": -0.1, "outer_atoms_move_out_from_slab_middle_A": [{"Ge": {"least": -0.15, "greatest": -0.02}, "Se": -0.02}, {"Se": -0.12}]}, "structure": {"cell": {"a": 12.125, "c": 14.93}, "sites": [["Rh", "6c", 0, 0, 0.2469], ["Rh", "18f", 0.0011, 0.4973, 0.2491], ["Ge", "18f", 0.0106, 0.174, 0.8391], ["Ge", "18f", 0.0587, 0.6036, 0.106], ["Se", "18f", 0.0242, 0.1866, 0.3338], ["Se", "18f", 0.0509, 0.597, 0.5966]], "relaxed_in": "r²SCAN", "starting_structure": "a calculated one from the Materials Project", "slab": {"atoms": 96, "thickness_A": 18.2, "surface_cell": {"a": 8.59, "b": 12.17, "gamma": 89.7}}}, "ground_state": {"method": "r²SCAN", "program": "dft", "energy_above_hull_meV_per_atom": 0, "magnetic_order": "none"}, "notes_on_the_results": {"notes": ["The slab has next to no gap, because its faces have states of their own or charge passes between them. Moments or a larger reconstruction could open a gap and lower the energy.", "The band edges in HSE06 rest on its gap for the crystal, of 0.97 eV. In our tests on eight semiconductors of Ru or Ir, HSE06's gaps were 0.3 eV wider than measured on average, and r²SCAN's were the nearer in six.", "HSE06 was run on a mesh that is coarse for a slab with no gap, so its band edges are less sure.", "The cut breaks 3.8 Ge–Se (2.52 to 2.69 Å), 3.8 Rh–Ge (2.39 to 2.42 Å) and 3.8 Rh–Se (2.50 to 2.55 Å) bonds per nm², for the two new faces together.", "Another cut of this face gives 1.14 J/m², as the mean of its two sides.", "Another cut of this face gives 1.21 J/m².", "The remaining notes are on the crystal's structure and ground state.", "At its size, the gap in r²SCAN is typically 20 to 40% too narrow, by our tests, and can be under half the real one."]}, "run_times": {"this_property": ["The learned potential PET-OMat, first guess at the structure, which DFT may not use (32 atoms): 7 s on 4 vCPUs (AMD EPYC).", "The learned potential PET-OMat, screening and relaxations of candidate slabs, 3 runs (at most 128 atoms): from 2.3 min (1 face) to 10 min (14 faces) on 16 vCPUs, summing to 16 min.", "r²SCAN single point, 37 runs: from 35 s (64 atoms, 4 k-points, cell with vacuum) to 17 min (96 atoms, 35 k-points, cell with vacuum) on 16 vCPUs (Intel Xeon), summing to 3.4 h.", "r²SCAN single point, 2 runs (32 atoms): 42 s (4×4×4 k-mesh) and 7.7 min (392 k-points) on 4 vCPUs (Intel Xeon).", "r²SCAN relaxation in a fixed cell, 18 runs (cell with vacuum): from 1.8 min (64 atoms, 6 k-points, 9 steps) to 14 min (96 atoms, 15 k-points, 6 steps) on 16 vCPUs, summing to 97 min.", "HSE06 single point with band energies (32 atoms, 32 k-points, bands at 1 k-point): 96 s on 32 vCPUs (Intel Xeon).", "HSE06 single point (32 atoms, 32 k-points): 3.3 min on 32 vCPUs (AMD EPYC).", "r²SCAN single point with band energies, 5 runs: from 14 s (32 atoms, 32 k-points, bands at 1 k-point) to 12 min (96 atoms, 12 k-points, bands at 17 k-points, cell with vacuum) on 16 vCPUs (Intel Xeon), summing to 35 min.", "HSE06 single point, 7 runs (64 atoms, cell with vacuum): from 6.0 min (4 k-points) to 24 min (9 k-points) on 16 vCPUs (Intel Xeon), summing to 98 min.", "Together these used 124 vCPU-hours.", "These runs were for 9 cuts of its faces together."]}}